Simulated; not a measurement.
{"material": "amorphous HfSiO₄", "defect": "P in place of Hf", "method": "These results are calculated by density functional theory, in the hybrid HSE06 unless a key names another functional. The film is modelled by 6 periodic cells, with no surface, which were chosen from 8 for a low energy, a wide gap and few dangling bonds. First the learned potential PET-MAD-S 1.6 quenched them from the melt at about 70 K/ps, with springs to keep hot anions from pairing. r²SCAN then aged each by keeping whichever of over 100 local disturbances lowered it, and r²SCAN+rVV10 relaxed it to zero stress. Plain r²SCAN then relaxed its atoms once more. Each site is a random Hf atom of a cell. The film only relaxes about the defect, and isn't melted or annealed with it, so an impurity that was there during growth may be bonded otherwise. Our plane-wave PAW DFT code relaxed each charge at fixed volume and spin, first in r²SCAN (500 eV) from distorted starts and from the neighbouring charges' structures, and then in HSE06 (450 eV) from the best of those, at Γ. Spin–orbit coupling and zero-point motion are left out. Charged cells have Kumagai and Oba's correction, and vertical levels that of Gake et al., both in our own code, with the film's dielectric constants from perturbation theory in r²SCAN, at Γ in one to three of its cells.", "known_error": "In our tests, mostly on vacancies, H and main-group guests in oxides and nitrides, a site's thermodynamic level in HSE06 moved by 0.05 eV in VASP at the same structures (root mean square), by 0.2 in a cell four times as large, and by 0.2 with 60% more starts, which moved a mean of six sites by 0.1. Most hardly moved, and a few by 1 eV or more. Those starts moved HSE06's vertical levels by 0.4 eV, and formation energies in both HSE06 and r²SCAN by 0.2, apart from two sites in Si₃N₄. Where we compared them, HSE06's gaps of such cells lay from about 1.5 eV under measured ones (SiO₂ and AlN) to about 1 over (Nb₂O₅), so whether a level near an edge is in a real film's gap isn't settled.", "check_against_measurements": "In HSE06, eleven vertical levels in amorphous oxides were 0.9 eV from measured absorption, photoemission and detrapping energies (root mean square), which misses our bar of 0.6, though an absorption also has the attraction that these leave out. The error in a change was 1.2 eV, against 2.1 for predicting none. HSE06's thermodynamic levels in two silicate glasses failed against redox potentials in melts: under 80% of pairs were in order, and changes were worse than predicting none. A melt compensates each charge and these cells don't, and the errors follow the defect's charge, by about 1 eV for each unit.", "definitions": "A level is the Fermi level at which two relaxed charges are equal in energy, whatever barrier lies between them. A vertical level keeps the atoms of its first charge, and has no attraction between electron and hole. Each method's edges are its own highest filled and lowest empty levels of the same cell with nothing added. They can be tail states, and they and the film's own traps can lie on the miscoordinated atoms that a fast quench leaves. U is the level at which a charge gains an electron less that at which it loses one. It is given only at sites where every carrier is on or beside the defect, and the spin on the P changes in both steps with no bond between anions made or broken, so its mean needn't be the difference of the mean levels. A carrier counts as spread if under about half of it lies in a sphere of 15 atoms' volume. So small a cell can't hold a shallow, hydrogen-like state. A state with no unpaired electron is spin-restricted. Each method has its own state of each charge, which is the lowest that it found, except that one with a spread carrier has to be 0.7 eV lower to count, and one with a carrier trapped elsewhere 0.5 eV. Charges that weren't tried can be lower, as the film itself can trap further carriers. A bond is any contact within 0.45 Å of the covalent radii's sum that no third atom bridges at over 80°. Formation energies have the Fermi level at the method's own valence edge, and exchange atoms with black P and hcp Hf. They leave out what the glass itself gained, where undoing the defect shows a gain. If the P held all the change, its formal valence would be the charge plus 4. An atom's spin or share is that in its Voronoi cell.", "charges_tried": ["+1", "0", "−1"], "site": "3 of 6", "place_angstrom": [6.88, 6.23, 3.73], "bonds_of_the_Hf_that_was_there_in_r2scan": "O at 1.97, O at 2.02, O at 2.02, O at 2.17, O at 2.19, O at 2.31, O at 2.38 Å", "the_host_cells_atoms_by_number_of_bonds_in_r2scan": {"Hf": {"5": 3, "6": 9, "7": 6}, "O": {"2": 35, "3": 35, "4": 2}, "Si": {"4": 18}}, "structure_before_relaxing_made_from_the_r2scan_host": {"lattice_angstrom": [[11.518, -0.113, 0.34], [-0.113, 11.461, 0.199], [0.34, 0.199, 11.289]], "positions_angstrom": {"Hf1": [7.66, 9.2, 2.18], "Hf2": [9.66, 10.24, 7.6], "Hf3": [7.88, 3.55, 4.8], "Hf4": [10.28, 5.76, 9.98], "Hf5": [1.87, 8.16, 2.47], "Hf6": [10.61, 1.58, 5.61], "Hf7": [9.3, 8.92, 10.45], "Hf8": [7.27, 6.75, 11.38], "Hf9": [7.3, 0.22, 5.04], "Hf10": [2.53, 3.62, 5.85], "Hf11": [1.2, 1.51, 1.29], "Hf12": [2.42, 6.29, 8.42], "Hf13": [11.29, 7.45, 7.28], "Hf14": [5.84, 5.38, 6.86], "Hf15": [1.48, 0.86, 7.5], "Hf16": [9.59, 0.59, 2.69], "Hf17": [4.98, 1.98, 6.75], "O18": [6.54, 9.59, 6.0], "O19": [5.34, 0.03, 6.17], "O20": [5.98, 5.49, 8.83], "O21": [7.21, 1.67, 10.68], "O22": [5.86, 9.75, 2.57], "O23": [10.62, 7.07, 11.47], "O24": [10.53, 7.1, 2.91], "O25": [0.44, 6.56, 8.76], "O26": [6.72, 6.99, 5.91], "O27": [11.37, 9.42, 6.47], "O28": [9.76, 3.47, 5.84], "O29": [6.53, 2.09, 5.36], "O30": [7.47, 4.14, 2.76], "O31": [2.27, 10.68, 8.38], "O32": [4.5, 3.94, 6.6], "O33": [4.78, 9.69, 8.24], "O34": [9.92, 5.5, 7.9], "O35": [4.1, 11.14, 3.84], "O36": [10.92, 6.75, 5.5], "O37": [9.6, 9.0, 1.24], "O38": [0.94, 3.48, 1.36], "O39": [8.79, 10.44, 9.35], "O40": [4.07, 6.64, 6.83], "O41": [8.59, 7.06, 9.86], "O42": [3.47, 5.2, 9.66], "O43": [3.64, 10.18, 10.57], "O44": [4.86, 0.98, 9.79], "O45": [3.94, 9.11, 5.83], "O46": [4.98, 6.28, 3.23], "O47": [0.95, 9.36, 3.75], "O48": [2.9, 8.11, 9.14], "O49": [2.88, 7.24, 4.4], "O50": [5.47, 6.03, 11.29], "O51": [6.28, 4.71, 4.91], "O52": [9.72, 2.86, 8.24], "O53": [4.51, 0.02, 1.01], "O54": [0.67, 8.42, 0.95], "O55": [7.76, 8.18, 4.07], "O56": [0.88, 2.35, 5.79], "O57": [3.36, 9.27, 2.07], "O58": [7.47, 6.99, 1.95], "O59": [11.11, 0.34, 1.5], "O60": [1.78, 7.71, 6.72], "O61": [3.01, 4.6, 4.2], "O62": [3.63, 1.87, 4.95], "O63": [3.06, 2.02, 7.4], "O64": [8.87, 5.54, 4.36], "O65": [5.37, 3.51, 10.48], "O66": [1.83, 4.95, 7.04], "O67": [8.08, 4.77, 0.2], "O68": [8.18, 10.69, 3.71], "O69": [2.5, 6.3, 2.16], "O70": [0.56, 1.94, 8.87], "O71": [9.82, 1.42, 10.4], "O72": [8.67, 0.18, 6.36], "O73": [10.49, 8.63, 8.75], "O74": [10.81, 3.91, 10.33], "O75": [2.63, 1.03, 11.13], "O76": [8.84, 8.62, 6.59], "O77": [10.95, 2.26, 3.45], "O78": [10.83, 11.32, 4.65], "O79": [7.52, 8.84, 11.43], "O80": [8.19, 11.25, 1.25], "O81": [11.07, 0.33, 7.19], "O82": [8.67, 1.66, 4.22], "O83": [1.79, 11.28, 5.4], "O84": [9.98, 4.26, 1.9], "O85": [8.54, 2.22, 1.32], "O86": [6.26, 2.34, 8.23], "O87": [11.47, 4.84, 3.86], "O88": [7.74, 4.32, 6.9], "O89": [2.12, 1.01, 2.9], "Si90": [3.19, 7.68, 5.93], "Si91": [7.57, 8.34, 5.68], "Si92": [10.4, 6.05, 4.17], "Si93": [11.27, 3.71, 2.73], "Si94": [9.3, 4.13, 7.3], "Si95": [10.69, 7.78, 1.45], "Si96": [8.47, 3.89, 1.51], "Si97": [5.95, 2.17, 9.79], "Si98": [3.33, 9.64, 9.08], "Si99": [4.42, 10.41, 2.42], "Si100": [5.05, 9.92, 6.68], "Si101": [5.02, 5.05, 10.07], "Si102": [3.41, 5.94, 3.43], "Si103": [0.46, 10.37, 4.87], "Si104": [4.0, 0.22, 10.91], "Si105": [8.57, 1.3, 11.39], "Si106": [2.99, 0.63, 4.18], "Si107": [10.66, 2.5, 9.55], "P108": [6.88, 6.23, 3.73]}}, "gap_in_hse06_ev": 6.04, "gap_in_r2scan_ev": 4.88, "levels": [{"charges": "+1/0", "above_valence_edge_in_hse06_ev": 4.22, "below_conduction_edge_in_hse06_ev": 1.81, "above_valence_edge_in_r2scan_ev": 3.21}, {"charges": "0/−1", "above_valence_edge_in_hse06_ev": 2.88, "below_conduction_edge_in_hse06_ev": 3.16, "above_valence_edge_in_r2scan_ev": 2.09}, {"charges": "+1/−1", "above_valence_edge_in_hse06_ev": 3.55, "below_conduction_edge_in_hse06_ev": 2.49, "above_valence_edge_in_r2scan_ev": 2.65}], "vertical_levels": [{"from_charge": "0", "to_charge": "+1", "above_valence_edge_in_hse06_ev": -0.12, "below_conduction_edge_in_hse06_ev": 6.16, "notes_on_hse06": ["Here it lies within the valence band."]}, {"from_charge": "0", "to_charge": "−1", "above_valence_edge_in_hse06_ev": 4.7, "below_conduction_edge_in_hse06_ev": 1.33}, {"from_charge": "−1", "to_charge": "0", "above_valence_edge_in_hse06_ev": 1.11, "below_conduction_edge_in_hse06_ev": 4.93}], "u_by_charge_in_hse06_ev": {"0": -1.35}, "states_in_hse06": [{"charge": "+1", "unpaired_electrons": 0, "lowest_of_the_charges_tried_at_fermi_levels": "below 3.55 eV", "formation_energy_in_r2scan_ev": 2.68, "correction_included_in_hse06_ev": -0.05, "bonds_of_the_added_P": "O at 1.50, O at 1.51, O at 1.53, O at 1.62 Å", "unpaired_electrons_tried_in_either_method": [0], "starts": {"HSE06": 1, "r²SCAN": 8}, "largest_force_ev_per_angstrom": 0.032, "relaxed_positions_of_atoms_that_moved_over_0.15_angstrom": {"Hf1": [7.73, 9.34, 2.43], "Hf3": [8.03, 3.64, 4.9], "Hf4": [10.35, 5.95, 9.86], "Hf6": [10.58, 1.48, 5.75], "Hf7": [9.23, 8.83, 10.59], "Hf8": [7.15, 6.61, 11.51], "Hf9": [7.36, 0.31, 5.15], "Hf15": [1.44, 1.02, 7.69], "O25": [0.5, 6.63, 8.61], "O26": [6.84, 7.14, 6.35], "O28": [9.8, 3.42, 6.02], "O30": [7.08, 3.88, 2.75], "O32": [4.58, 4.0, 6.37], "O38": [0.74, 3.46, 1.19], "O39": [8.75, 10.35, 9.49], "O41": [8.49, 6.98, 10.03], "O45": [4.06, 9.06, 5.72], "O46": [4.7, 5.02, 2.83], "O48": [2.84, 8.19, 9.0], "O49": [3.36, 6.99, 4.3], "O50": [5.34, 6.05, 11.21], "O51": [6.37, 5.12, 4.64], "O52": [9.54, 2.95, 8.44], "O56": [0.86, 2.29, 5.97], "O58": [6.74, 6.3, 2.33], "O60": [1.84, 7.64, 6.45], "O61": [2.56, 4.42, 4.15], "O64": [8.97, 5.29, 4.27], "O67": [7.78, 4.62, 0.33], "O68": [8.21, 10.85, 3.8], "O70": [0.49, 2.15, 8.99], "O71": [9.81, 1.54, 10.57], "O72": [8.78, 0.26, 6.46], "O73": [10.37, 8.48, 8.8], "O74": [10.69, 4.11, 10.4], "O76": [8.94, 8.74, 6.53], "O79": [7.6, 8.55, 11.87], "O81": [11.1, 0.3, 7.37], "O82": [8.77, 1.76, 4.34], "O84": [9.74, 4.12, 2.02], "O85": [8.36, 2.11, 1.45], "O87": [11.5, 4.86, 3.71], "Si90": [3.33, 7.61, 5.82], "Si96": [8.28, 3.74, 1.54], "Si102": [3.2, 5.61, 3.35], "Si107": [10.58, 2.66, 9.69], "P108": [6.18, 5.17, 3.15]}}, {"charge": "0", "unpaired_electrons": 1, "carriers": "on or beside the defect", "formation_energy_in_r2scan_ev": 5.89, "bonds_of_the_added_P": "O at 1.51, O at 1.53, O at 1.55 Å", "atoms_with_most_spin": [{"atom": "P108", "spin": 0.6}, {"atom": "O46", "spin": 0.11, "from_the_added_atom_angstrom": 1.5, "bonds": "P at 1.55, Si at 1.66 Å"}, {"atom": "O51", "spin": 0.1, "from_the_added_atom_angstrom": 1.5, "bonds": "P at 1.53, Hf at 2.19, Hf at 2.36 Å"}], "unpaired_electrons_tried_in_either_method": [1], "starts": {"HSE06": 1, "r²SCAN": 18}, "largest_force_ev_per_angstrom": 0.019, "relaxed_positions_of_atoms_that_moved_over_0.15_angstrom": {"Hf1": [7.7, 9.4, 2.39], "Hf2": [9.59, 10.17, 7.77], "Hf3": [8.03, 3.71, 4.63], "Hf5": [1.72, 8.29, 2.49], "Hf6": [10.43, 1.56, 5.99], "Hf7": [9.17, 8.78, 10.58], "Hf8": [7.18, 6.53, 11.55], "Hf9": [7.37, 0.35, 5.14], "Hf16": [9.66, 0.75, 2.68], "O24": [10.7, 7.16, 2.91], "O26": [6.78, 7.12, 6.23], "O28": [9.85, 3.6, 5.79], "O29": [6.58, 2.21, 5.28], "O30": [7.67, 3.59, 2.69], "O32": [4.55, 4.0, 6.38], "O38": [1.05, 3.51, 1.18], "O39": [8.57, 10.25, 9.46], "O41": [8.46, 6.96, 10.0], "O46": [4.52, 5.62, 2.89], "O51": [6.29, 5.04, 4.56], "O52": [9.78, 2.78, 8.02], "O54": [0.64, 8.57, 0.9], "O55": [7.9, 8.3, 4.06], "O56": [0.82, 2.28, 5.98], "O58": [6.84, 6.2, 2.32], "O59": [11.15, 0.15, 1.63], "O61": [2.56, 4.49, 4.21], "O64": [8.98, 5.46, 4.19], "O67": [8.0, 4.64, 0.21], "O68": [8.15, 10.94, 3.73], "O69": [2.1, 6.35, 2.23], "O71": [9.78, 1.28, 10.15], "O72": [8.69, 0.24, 6.54], "O73": [10.37, 8.54, 8.84], "O74": [10.59, 3.87, 10.19], "O77": [10.95, 2.32, 3.06], "O78": [10.84, 11.47, 4.87], "O79": [7.55, 8.5, 11.88], "O81": [11.05, 0.25, 7.49], "O82": [8.88, 1.73, 4.45], "O84": [10.07, 4.37, 1.65], "O85": [8.85, 2.12, 1.11], "O87": [11.52, 4.84, 3.7], "Si93": [11.35, 3.8, 2.48], "Si96": [8.6, 3.74, 1.41], "Si102": [2.96, 5.79, 3.44], "Si103": [0.44, 10.46, 4.98], "Si105": [8.62, 1.21, 11.27], "P108": [5.89, 6.04, 3.47]}}, {"charge": "−1", "unpaired_electrons": 0, "carriers": "on or beside the defect", "lowest_of_the_charges_tried_at_fermi_levels": "above 3.55 eV", "formation_energy_in_r2scan_ev": 7.98, "correction_included_in_hse06_ev": 0.4, "bonds_of_the_added_P": "O at 1.59, O at 1.61, O at 1.63 Å", "unpaired_electrons_tried_in_either_method": [0, 2], "starts": {"HSE06": 1, "r²SCAN": 26}, "largest_force_ev_per_angstrom": 0.026, "relaxed_positions_of_atoms_that_moved_over_0.15_angstrom": {"Hf1": [7.67, 9.29, 2.36], "Hf2": [9.54, 10.27, 7.74], "Hf3": [7.94, 3.81, 4.6], "Hf5": [1.7, 8.24, 2.51], "Hf6": [10.45, 1.68, 5.95], "Hf7": [8.87, 9.06, 10.57], "Hf8": [7.24, 6.46, 11.75], "Hf9": [7.35, 0.37, 5.02], "Hf13": [11.18, 7.56, 7.34], "Hf14": [5.86, 5.52, 6.78], "Hf16": [9.89, 0.73, 2.93], "Hf17": [5.03, 2.06, 6.61], "O20": [5.87, 5.4, 8.72], "O22": [5.85, 9.75, 2.76], "O23": [10.92, 6.59, 11.77], "O24": [10.81, 7.22, 3.05], "O26": [6.89, 7.15, 6.37], "O27": [11.4, 9.5, 6.63], "O28": [9.81, 3.67, 5.81], "O29": [6.55, 2.2, 5.23], "O30": [7.48, 3.5, 2.69], "O32": [4.54, 3.99, 6.38], "O34": [9.74, 5.51, 8.03], "O36": [10.89, 6.66, 5.62], "O37": [9.48, 8.65, 1.24], "O39": [8.24, 10.3, 9.22], "O41": [8.62, 7.01, 10.28], "O44": [4.99, 0.87, 9.86], "O46": [4.55, 5.59, 2.96], "O47": [0.91, 9.46, 3.86], "O51": [6.31, 5.11, 4.63], "O52": [9.79, 2.79, 8.02], "O55": [8.01, 8.37, 4.11], "O56": [0.84, 2.31, 5.98], "O58": [6.82, 6.33, 2.44], "O61": [2.53, 4.51, 4.23], "O64": [8.98, 5.49, 4.14], "O67": [8.06, 4.52, 0.3], "O68": [8.16, 11.01, 3.5], "O69": [2.13, 6.32, 2.19], "O71": [9.81, 1.24, 10.14], "O73": [10.3, 8.75, 8.97], "O74": [10.62, 3.82, 10.24], "O76": [8.99, 8.69, 6.58], "O77": [11.16, 2.26, 3.56], "O78": [10.8, 11.39, 4.85], "O79": [7.35, 8.52, 11.87], "O80": [8.13, 10.77, 0.66], "O81": [11.02, 0.33, 7.43], "O82": [8.85, 1.79, 4.4], "O84": [9.98, 3.9, 1.91], "O85": [8.69, 1.81, 1.22], "Si95": [10.74, 7.64, 1.46], "Si96": [8.49, 3.49, 1.48], "Si102": [3.0, 5.78, 3.42], "Si103": [0.45, 10.43, 5.01], "Si105": [8.62, 1.03, 11.21], "P108": [5.81, 6.32, 3.66]}}]}